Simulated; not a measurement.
{"formula": "Ga4Sb3As", "space_group": "P-43m", "property": "point defect", "of": {"defect": "Sb vacancy"}, "method": {"name": "HSE06 supercell at one k-point, with the atoms held where r²SCAN+rVV10 left them after a search in PBEsol, and corrected for its size", "program": "VASP 6.6.1, with our DFT code for the band gap and the permittivities, and pydefect 0.10.1 for the correction", "known_error": "Seven anion vacancies' levels were 0.5 eV from measured ones on average."}, "notes": ["Charges from +3 to −3 were calculated, in a supercell of 48 atoms whose images lie 10.4 Å apart. There, at one mean-value k-point, away from Γ, VASP relaxed 20 defect structures with PBEsol, and then, with r²SCAN+rVV10, the best at each charge that the defect held. A relaxation stops, often at its first step in the second functional, once it is predicted to gain under 4 meV more in the first or 8 meV in the second, and that gain is counted. One that runs out of steps may have up to 50 meV left. The size correction (after Kumagai and Oba) uses a static permittivity of 14.5, from our DFT code's perturbation theory with r²SCAN. That functional gives this crystal a direct gap of only 0.37 eV, so the permittivity is a rough one, from a coarse k-mesh that avoids the points of high symmetry.", "The remaining notes are on the crystal's structure and ground state.", "With spin–orbit coupling a gap in r²SCAN+rVV10 is usually too narrow, so it needn't be nearer the real one than the gap without."], "caution": "Some of these results are doubtful; see the notes after them.", "values": {"host_band_gap_eV": 0.47, "stable_charges": [1, -1], "further_charges_may_be_stable": true, "transition_levels": [{"charges": "+1/-1", "above_valence_band_eV": 0.36, "below_conduction_band_eV": 0.11}]}, "structure": {"cell": {"a": 5.993}, "sites": [["Ga", "4e", 0.241, 0.241, 0.241], ["Sb", "3c", 0, 0.5, 0.5], ["As", "1a", 0, 0, 0]], "relaxed_in": "r²SCAN+rVV10", "starting_structure": "an ordered model of a disordered alloy, made by putting other elements into a structure from the Materials Project or the Crystallography Open Database and relaxing it with the learned potential PET-OMat"}, "ground_state": {"method": "r²SCAN+rVV10", "program": "our DFT code", "energy_above_hull_meV_per_atom": 24, "magnetic_order": "none"}, "notes_on_the_results": {"notes": ["VASP then ran HSE06 on four of the defect's structures and on the perfect cell, with the atoms held. Those are the states that were stable in r²SCAN or might become so, and the hybrid hasn't tested any other charge. The valence-band top is the perfect cell's highest level, moved by r²SCAN's step from its k-point to the true top, and the gap of 0.5 eV is HSE06's by our DFT code. Spin–orbit coupling is left out, and may narrow that gap by up to a few tenths of an eV.", "As the Fermi level rises through the gap, the defect's charge goes from +1 to −1. (+1/−1) lies 0.36 eV above the valence-band top and 0.11 eV below the conduction-band bottom. It takes more than one electron at once, but there the charge 0 lies 0.10 eV higher by a hydrogen-like estimate, so near that a negative U isn't shown.", "Counting from the valence-band top, the study from r²SCAN+rVV10's energies, in the same gap, has (+1/−1) at 0.15 eV.", "At a charge of +1, its 4 nearest Ga (at first 2.63 Å away) move by up to 0.4 Å outwards and 0.6 Å inwards. At a charge of −1, its 4 nearest Ga (at first 2.63 Å away) move about 0.5 Å inwards.", "The level (+1/−1) lies so near the conduction-band bottom that the charge −1 may not be stable.", "The remaining notes are on the crystal's structure and ground state.", "In r²SCAN+rVV10, a gap as narrow as this crystal's is often half the real one, or less."]}, "run_times": {"this_property": ["Our DFT code, r²SCAN single point, 2 runs (8 atoms): 6 s (54 k-points) and 9 s (256 k-points) on 4 vCPUs (AMD EPYC).", "Our DFT code, r²SCAN single point with band energies, 4 runs (8 atoms): from 7 s (108 k-points, bands at 3 k-points) to 15 s (108 k-points, bands at 51 k-points) on 4 vCPUs (AMD EPYC), summing to 39 s.", "Our DFT code, HSE06 single point with band energies, 2 runs (8 atoms, 5×5×5 k-mesh): 58 s (bands at 3 k-points) and 59 s (bands at 1 k-point) on 16 vCPUs (AMD EPYC).", "Our DFT code, r²SCAN DFPT permittivity and Born charges with their ground state (8 atoms, 54 k-points): 1.9 min on 4 vCPUs (AMD EPYC).", "Our DFT code, r²SCAN DFPT Γ-point phonons with their ground state (8 atoms, 54 k-points): 10 min on 4 vCPUs (AMD EPYC).", "pydefect, finite-size charge corrections, 26 runs: 2 to 3 s each on 4 vCPUs, summing to 54 s.", "Its runs, timed or not, include those on the perfect crystal, and the semilocal search for the defect's structures."]}}